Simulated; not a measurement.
{"formula": "TlV2Cl8", "space_group": "C2/m", "property": "orbital make-up of the electronic states", "method": {"name": "r²SCAN+U+rVV10 (U = 1 eV on V), with Löwdin's projections of the states", "program": "our DFT code", "known_error": "In our tests on eleven compounds of Cr to Ni, VASP's U, which acts on other orbitals than our DFT code's, gave the d states 1 to 9 points more of the valence edge, in one made the lowest empty state another band's, and moved the d states' centre up by up to 0.4 eV and the anion's p down by up to 0.6 in the five where those were compared, while another choice of orbitals often changes a share by 10 to 60% of itself."}, "notes": ["Our DFT code projects the states on free atoms' orbitals, made orthogonal by Löwdin's method, and our own script averages over energy, so counts and shares are approximate.", "A shell's centre is the mean energy of the middle 80% of its filled states, over all its element's atoms, and its marks are the means around their 10% and 90% points. Its count includes its share of the bonds, so a formally empty shell has one too.", "Energies are from the Fermi level, and states are counted down to −17 eV. A shell may have gaps between its marks, so its centre is a mean and needn't be a level. Weight in a distant band can pull a mark far out, and the centre too.", "The U lowers the filled states of the shell that it acts on and raises the empty ones, so these figures depend on its size.", "Densities of states are of both spins, and are converged to about 5%, except beside narrow peaks and in dips. Those at the Fermi level are averaged over about 0.1 eV, so beside a steep edge they take in its tail.", "The rest of the states lies in shells that aren't named, such as most elements' outer s, or in no orbital, as between the atoms. Most metals' empty p shells aren't projected on, so their neighbours' counts and shares take in part of that weight.", "These states are calculated without spin–orbit coupling, which would split Tl 6p.", "The remaining notes are on the crystal's structure and ground state.", "r²SCAN+U+rVV10 can choose the wrong magnetic order, or give one to a crystal that really has none."], "caution": "The crystal's structure or ground state is in some doubt; see the notes after the results.", "structure": {"cell": {"a": 12.653, "b": 6.789, "c": 7.893, "beta": 108.55}, "sites": [["Tl", "2a", 0, 0, 0], ["V", "4i", 0.2058, 0, 0.6888], ["Cl", "4i", 0.1735, 0, 0.3988], ["Cl", "4i", 0.3858, 0, 0.8176], ["Cl", "8j", 0.1265, 0.249, 0.7754]], "relaxed_in": "r²SCAN+U+rVV10 (U = 1 eV on V)", "starting_structure": "a calculated one from the Alexandria database"}, "values": {"filled_shells": {"Tl 6s": {"electrons_per_atom": 2.0, "centre_eV": -4.07, "lower_mark_eV": -5.5, "upper_mark_eV": -1.9}, "Tl 6p": {"electrons_per_atom": 0.7, "centre_eV": null, "lower_mark_eV": null, "upper_mark_eV": -2.2}, "V 3d": {"electrons_per_atom": 3.4, "centre_eV": -2.86, "lower_mark_eV": null, "upper_mark_eV": -0.2}, "Cl 3p": {"electrons_per_atom": 5.4, "centre_eV": -3.16, "lower_mark_eV": -4.4, "upper_mark_eV": -2.0}}, "states_at_the_fermi_level_per_eV_per_atom": 0.47, "mean_states_per_eV_per_atom_in_ranges_from_the_fermi_level": {"−1.5 to 0 eV": 0.18, "−0.3 to 0 eV": 0.35, "0 to 0.3 eV": 0.3, "0 to 1.5 eV": 0.06}, "shares_at_the_fermi_level_percent": {"V 3d": 64, "Cl 3p": 33, "Tl 6p": 1, "Tl 6s": 1, "the rest": 1}, "states_at_the_fermi_level_per_eV_per_atom_of_its_element": {"Tl 6s": 0.046, "Tl 6p": 0.073, "V 3d": 1.65, "Cl 3p": 0.21}}, "ground_state": {"method": "r²SCAN+U+rVV10", "program": "our DFT code", "energy_above_hull_meV_per_atom": 115, "magnetic_order": "ferromagnetic", "kind_of_order_is_decided_in_this_method": false}, "notes_on_the_results": {"notes": ["Part of Tl 6p lies far down, among the s bands, which pull its lower mark down to −15.6 eV, and can pull its centre too, which comes out at −6.58 eV, so neither is given as a value.", "Part of V 3d lies far down, among the s bands, which pull its lower mark down to −5.9 eV, so that isn't given as a value.", "Within 1.5 eV of the Fermi level the density of states, per eV and atom and averaged over about 0.1 eV, is highest (0.57) at −0.45 eV. It stays above half of that from −0.58 to −0.23 eV. Unaveraged, it is under 0.002, as in a gap or a very light band, from about +0.23 to +1.58 eV.", "The remaining notes are on the crystal's structure and ground state.", "The magnetic order is undecided, since the lowest states are too close to rank with confidence.", "The electrons with a U may settle in several states, and this is the lowest that a search found in this cell.", "The ground state's Fermi level lies about 0.2 eV below a gap of about 1.4 eV, with 1 hole between them for every 11 atoms.", "The crystal comes out as a metal with its U, which suits insulators: a U favours moments, and an order of charges or orbitals that would open a gap can be missed."]}, "run_times": {"this_property": ["Our DFT code, r²SCAN+U+rVV10 single point with density of states (11 atoms, 180 k-points, 1,089-point k-mesh for the density of states, spin-polarised): 2.8 min on 16 vCPUs (Intel Xeon)."]}}